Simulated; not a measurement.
{"formula": "Sc2GeTe4", "space_group": "C2/m", "property": "point defect", "of": {"defect": "F on Te's site", "site": ["Te", "4i", 0.1211, 0, 0.4554]}, "method": {"name": "r²SCAN+rVV10 supercell at one k-point, searched from several starting structures in PBEsol, corrected for its size, and set against HSE06's band edges", "program": "VASP 6.6.1, with our DFT code for the band edges and the permittivity, and pydefect 0.10.1 for the correction"}, "notes": ["Charges from +1 to −1 were calculated, in a supercell of 56 atoms whose images lie 11.0 Å apart. There, at one mean-value k-point, away from Γ, VASP relaxed twelve defect structures with PBEsol, and then, with r²SCAN+rVV10, the best at each charge that the defect held. A relaxation stops, often at its first step in the second functional, once it is predicted to gain under 4 meV more in the first or 8 meV in the second, and that gain is counted. One that runs out of steps may have up to 50 meV left. The size correction (after Kumagai and Oba) uses a static permittivity of 24 to 72 by axis. Of two sites it is on the one that is lowest at a charge of +1, by 0.45 eV in PBEsol. Its other charges were started only there, and on another site its levels may differ.", "Only the nearest neighbours are listed, so longer bonds may be left out.", "The remaining notes are on the crystal's structure and ground state.", "With spin–orbit coupling a gap in r²SCAN+rVV10 is usually too narrow, so it needn't be nearer the real one than the gap without."], "caution": "Some of these results are doubtful; see the notes after them.", "structure": {"cell": {"a": 15.418, "b": 4.139, "c": 7.21, "beta": 116.27}, "sites": [["Sc", "4i", 0.2596, 0, 0.2782], ["Ge", "2a", 0, 0, 0], ["Te", "4i", 0.1211, 0, 0.4554], ["Te", "4i", 0.3653, 0, 0.0242]], "relaxed_in": "r²SCAN+rVV10", "starting_structure": "a calculated one from the Alexandria database"}, "values": {"host_band_gap_eV": 0.8, "stable_charges": [1, 0], "transition_levels": [{"charges": "+1/0", "above_valence_band_eV": 0.8, "below_conduction_band_eV": 0.0, "kind": "shallow donor"}], "formation_energy_with_fermi_level_at_valence_band_top_eV": {"+1": 0.98, "0": 1.78}, "formation_energy_with_fermi_level_in_mid_gap_eV": 1.38, "growth_for_these_energies": {"favours_the_defect": "most", "chemical_potentials_from_elements_at_0_K_eV": {"F": -4.57, "Te": -0.14}, "in_equilibrium_with": ["the phases into which the crystal would decompose, in its place", "elemental Ge", "solid GeTe from Alexandria", "solid Sc₂Te₃ from the Materials Project", "solid ScF₃ from the Materials Project"]}}, "ground_state": {"method": "r²SCAN+rVV10", "program": "our DFT code", "energy_above_hull_meV_per_atom": 52, "magnetic_order": "none"}, "notes_on_the_results": {"notes": ["Aligned by the mean electrostatic potential, HSE06's valence-band top lies 0.12 eV below r²SCAN+rVV10's, and its conduction-band bottom 0.21 eV above r²SCAN+rVV10's, whose gap is 0.47 eV with the supercell's settings. These values leave out spin–orbit coupling, which narrows the ground state's gap by 0.12 eV. Unless it is said below, a deep level stays put while those edges move, so its depth changes by that edge's shift.", "The level (+1/0) is shallow: no deeper state of its electron was found by a search that began in PBEsol, and a hydrogen-like model with a calculated band mass of 0.32 free-electron masses binds it by under 0.01 eV.", "At a charge of +1, it has 2 Sc at 2.06 to 2.10 Å, where Te had 3 Sc at 2.87 to 2.93 Å and 1 Ge at 2.97 Å (of which 1 Sc is now 3.19 Å away and 1 Ge is now 3.61 Å away), and lies 1.0 Å off the site.", "These energies put the crystal 52 meV per atom above its competing phases of other formulas, so it is taken as level with them, which narrows the chemical potentials' range or fixes them.", "At a charge of −1 the extra electrons spread widely from each of the search's usual starting structures that settled in PBEsol, whose conduction band lies too low. A DX centre isn't ruled out.", "F₂ is taken as no richer than at 1000 K and 1 bar, and all else is at 0 K. No growth is in equilibrium with so unstable a crystal. Its own atoms' chemical potentials are on average 0.05 eV higher than those that are used, and one element's may be many times that, which would shift the formation energies, but not the levels.", "The remaining notes are on the crystal's structure and ground state.", "In r²SCAN+rVV10, a gap as narrow as this crystal's is often half the real one, or less."], "on_the_method": {"known_error": "Twenty donors' levels were 0.15 eV from measured ones on average, but the seven deeper than 0.1 eV were 0.4 off and the worst 1.4; formation energies were 0.5 eV off for Schottky and Frenkel pairs, nearly all in halides, and a like calculation of neutral oxygen vacancies was 0.8 eV off."}}, "run_times": {"this_property": ["Our DFT code, r²SCAN single point, 2 runs (7 atoms): 8 s (48 k-points) and 14 s (200 k-points) on 4 vCPUs.", "Our DFT code, r²SCAN single point with band energies, 3 runs (7 atoms, 135 k-points): from 15 s (bands at 205 k-points) to 39 s (bands at 52 k-points) on 4 vCPUs, summing to 74 s.", "Our DFT code, HSE06 single point with band energies (7 atoms, 80 k-points, bands at 5 k-points): 1.9 min on 16 vCPUs (AMD EPYC).", "Our DFT code, r²SCAN single point with band energies (7 atoms, 108 k-points, bands at 4 k-points): 11 s on 4 vCPUs (AMD EPYC).", "Our DFT code, r²SCAN DFPT Γ-point phonons, permittivity and Born charges with their ground state (7 atoms, 135 k-points, 525-point k-mesh for the density and further k-points of its own for the field's response): 1.7 min on 16 vCPUs (Intel Xeon).", "pydefect, finite-size charge corrections, 10 runs: 2 to 3 s each on 4 vCPUs (AMD EPYC), summing to 23 s.", "Its runs, timed or not, include those on the perfect crystal, and any on an element, but not those behind its hull of competing phases."]}}